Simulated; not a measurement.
{"formula": "Ba2Au4ZnGe3", "space_group": "P-4m2", "property": "Bader charges", "method": {"name": "r²SCAN, with Bader's analysis of the density", "program": "our DFT code", "known_error": "In our tests on over 100 crystals, our DFT code's and VASP's mean charges of an element differed by 0.01 e in the median, and by about 0.3 e at most, in perchlorates, where our DFT code's match a calculation with all the electrons."}, "notes": ["Sites are numbered by element in the order of the structure's list, and are given only where an element's atoms differ by 0.05 e or more.", "A Bader charge is not an oxidation state: in a salt it's usually smaller, and in an alloy it also counts how the atoms share the space.", "Our own script averages the atoms' charges, and gives any maximum of the density on a bond between two like atoms of a non-metal or metalloid to those atoms.", "Electrons between the atoms, as in an electride, count as an atom's unless the density has a maximum there.", "The values leave out spin–orbit coupling."], "values": {"mean_charges_e": {"Ba": 1.32, "Au": -0.81, "Zn": 0.37, "Ge": 0.08}, "charges_of_unlike_sites_e": {"Au1": -0.65, "Au2": -0.66, "Au3": -0.96}, "mean_basin_volumes_Å3": {"Ba": 25.2, "Au": 25.5, "Zn": 15.6, "Ge": 19.4}}, "structure": {"cell": {"a": 4.635, "c": 10.523}, "sites": [["Ba", "2g", 0, 0.5, 0.2496], ["Au", "1a", 0, 0, 0], ["Au", "1b", 0.5, 0.5, 0], ["Au", "2g", 0, 0.5, 0.6196], ["Zn", "1c", 0.5, 0.5, 0.5], ["Ge", "1d", 0, 0, 0.5], ["Ge", "2g", 0, 0.5, 0.873]], "relaxed_in": "r²SCAN", "starting_structure": "a calculated one from the Alexandria database"}, "ground_state": {"method": "r²SCAN", "program": "our DFT code", "energy_above_hull_meV_per_atom": 13, "magnetic_order": "none"}, "run_times": {"this_property": ["Our DFT code, r²SCAN single point with Bader charges (10 atoms, 384 k-points): 49 s on 4 vCPUs (AMD EPYC)."]}}